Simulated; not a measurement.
{"formula": "Gd3CuO6", "space_group": "P-1", "property": "vacancy", "of": {"defect": "O vacancy", "site": ["O", "2i", 0.4861, 0.7436, 0.9848], "charge": 0}, "method": {"name": "r²SCAN supercell, relaxed in a fixed cell", "program": "our DFT code", "known_error": "In 25 pure metals the vacancy's energy was 0.3 eV from the measured one on average and up to 1.1 eV off, and O's in twelve oxides 0.8 eV and up to 1.9; no alloy or metallic compound was checked, and of magnetic compounds only two oxides, whose O vacancies were 0.3 and 0.9 eV too high."}, "notes": ["It is in an antiferromagnetic supercell of 80 atoms that repeats every 10.0 Å.", "In the compound the chemical potential of O is at most its element's, and wherever it is lower, the vacancy costs less by as much.", "Only the neutral defect was calculated, though in a crystal with a gap a charged one may cost less.", "An element's sites are numbered in the order in which the structure lists them.", "The remaining notes are on the crystal's structure and ground state.", "r²SCAN can choose the wrong magnetic order, or give one to a crystal that really has none."], "values": {"formation_energy_with_its_atom_put_in_its_element_eV": 2.1, "the_same_with_no_atom_moved_eV": 4.88, "element_as": "O₂ molecules", "change_of_net_moment_muB": 2.0}, "structure": {"cell": {"a": 3.682, "b": 5.452, "c": 6.823, "alpha": 91.61, "beta": 102.54, "gamma": 91.09}, "sites": [["Gd", "1a", 0, 0, 0], ["Gd", "2i", 0.3907, 0.4716, 0.728], ["Cu", "1b", 0, 0, 0.5], ["O", "2i", 0.1238, 0.796, 0.308], ["O", "2i", 0.1424, 0.2782, 0.3778], ["O", "2i", 0.4861, 0.7436, 0.9848]], "relaxed_in": "r²SCAN", "starting_structure": "a calculated one, made by putting other elements into a structure from the Materials Project or the Crystallography Open Database and relaxing it with the learned potential PET-OMat"}, "ground_state": {"method": "r²SCAN", "program": "our DFT code", "energy_above_hull_meV_per_atom": 14, "magnetic_order": "antiferromagnetic"}, "repeats": [{"of": "a vacancy", "report": ["Vacancy of O, by VASP in r²SCAN, with the atoms where our DFT code left them: 2.03 eV, against O₂ molecules. It has a net moment of 2.00 μB.", "It ran on the relaxation's k-points, where it gave 2.00 eV, and takes the first calculation's correction for finer ones and for the crystal's own distortion. Its own bands weren't checked for crowding by electrons or holes.", "The repeat keeps the first calculation's atoms and supercell, so it doesn't show whether a lower form was missed, or test the supercell's size."]}], "notes_on_the_results": {"notes": ["Of the sites that DFT relaxed, the cheapest is O3.", "Relaxing moves the nearest atoms: 4 Gd by 0.16 to 0.38 Å outwards; 1 O by 0.30 Å inwards. The distances that shorten by 0.4 Å or more, to under 3.6 Å, are 2 Gd–O from 2.90 to 2.46 Å, 1 Gd–O from 3.38 to 2.83 Å, 1 O–O from 3.89 to 3.37 Å and 1 O–O from 4.16 to 3.60 Å.", "The crystal's gap in r²SCAN is 0.98 eV, and the vacancy leaves 2.0 electrons in it, about 0.6 eV above the valence band.", "The vacancy is set against the supercell relaxed without it, which lies 0.03 eV under the undistorted crystal. A learned potential (PET-OMat) gave DFT its first guesses, and found no other low minimum by pushing the atoms around this vacancy. From the undistorted crystal, DFT reached the same energy. Also relaxed: O2, 0.23 eV higher (its largest move is O's 0.39 Å and its highest filled level lies about 0.7 eV above the valence band); O1, 0.27 eV higher (its largest move is O's 0.31 Å, its shortest new contact is Gd–O at 2.48 Å and its highest filled level lies about 0.7 eV above the valence band).", "The remaining notes are on the crystal's structure and ground state.", "At its size, the gap in r²SCAN is typically 20 to 40% too narrow, by our tests, and can be under half the real one."]}, "run_times": {"this_property": ["The learned potential PET-OMat, relaxations of a supercell with a vacancy (79 atoms, 3 defect positions): 1.9 min on 16 vCPUs (AMD EPYC).", "Our DFT code, r²SCAN relaxation in a fixed cell, 7 runs (18 k-points, spin-polarised): from 4.5 min (80 atoms, 6 steps) to 14 min (79 atoms, 20 steps) on 16 vCPUs (AMD EPYC), summing to 62 min.", "Our DFT code, r²SCAN single point, 7 runs (spin-polarised): from 21 s (20 atoms, 72 k-points) to 6.3 min (79 atoms, 48 k-points) on 16 vCPUs (AMD EPYC), summing to 22 min.", "Together these used 23 vCPU-hours.", "Its runs, timed or not, include those on the perfect crystal, but not any shared ones behind its element's energy."]}}